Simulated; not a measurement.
{"formula": "Ba4SrFe5O15", "space_group": "P4/mmm", "property": "band gap", "method": {"name": "HSE06, without phonons or spin–orbit coupling", "program": "dft", "known_error": "In our tests HSE06 and r²SCAN disagreed on which magnets are half-metals, as on Co₂MnSi and Co₂FeSi, and we have no test of one spin's gap against measurement."}, "notes": ["HSE06 exaggerates a metal's splitting of the spins, and can make a half-metal of one that really has no such gap, or no moments.", "The calculation keeps the crystal's symmetry, so it could miss a gap that needs orbitals or charges to order, or atoms to pair.", "The remaining notes are on the crystal's structure and ground state.", "r²SCAN+U can choose the wrong magnetic order, or give one to a crystal that really has none."], "caution": "The crystal's structure or ground state is in some doubt; see the notes after the results.", "values": {"band_gap_eV": 0.0, "gap_of_one_spin_eV": 1.8, "sizes_of_the_largest_moments_within_atomic_spheres_μB": {"Fe": 3.69}}, "structure": {"cell": {"a": 3.94, "c": 19.703}, "sites": [["Ba", "2g", 0, 0, 0.1965], ["Ba", "2g", 0, 0, 0.3992], ["Sr", "1a", 0, 0, 0], ["Fe", "1d", 0.5, 0.5, 0.5], ["Fe", "2h", 0.5, 0.5, 0.0967], ["Fe", "2h", 0.5, 0.5, 0.2983], ["O", "1c", 0.5, 0.5, 0], ["O", "2e", 0, 0.5, 0.5], ["O", "2h", 0.5, 0.5, 0.1944], ["O", "2h", 0.5, 0.5, 0.4003], ["O", "4i", 0, 0.5, 0.094], ["O", "4i", 0, 0.5, 0.2975]], "relaxed_in": "r²SCAN+U (U = 2.5 eV on Fe)", "starting_structure": "a calculated one from the Materials Project"}, "ground_state": {"method": "r²SCAN+U", "program": "dft", "energy_above_hull_meV_per_atom": 39, "band_gap_eV": 0.0, "magnetic_order": "ferromagnetic"}, "notes_on_the_results": {"notes": ["It is a half-metal in HSE06: the minority spin has a gap of 1.80 eV, with the Fermi level about 0.5 eV above the gap's lower edge.", "In r²SCAN+U it is a half-metal too.", "The remaining notes are on the crystal's structure and ground state.", "The Fe ions lie on a symmetry axis and, by a rough count from the net moment, may have their d level partly filled, and no run started from a Jahn–Teller distortion that alternates from ion to ion. So r²SCAN+U could have missed a gap that needs such a distortion, or an order of the orbitals or charges.", "The crystal comes out as a metal with its U, which suits insulators: a U favours moments, and an order of charges or orbitals that would open a gap can be missed."]}, "run_times": {"this_property": ["HSE06 single point with band energies, 2 runs (25 atoms, 50 k-points, bands at 7 k-points, spin-polarised): 85 s to 1.8 min each on 16 vCPUs (AMD EPYC).", "PBEsol+U single point, 6 runs (25 atoms, 16 k-points, spin-polarised): 18 to 29 s each on 4 vCPUs (AMD EPYC), summing to 2.3 min.", "PBEsol+U search for the lowest filling of the orbitals (25 atoms, 16 k-points, spin-polarised, light settings): 94 s on 4 vCPUs (AMD EPYC).", "Together these used 67 vCPU-minutes."]}}